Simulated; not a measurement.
{"formula": "Ti3NbMn2", "space_group": "P4/mmm", "property": "magnetic ground state among collinear orders", "method": {"name": "r²SCAN", "program": "dft", "known_error": "On metals of V to Ni other than oxides and halides in our tests, it told rightly whether a magnet has a net moment or is an antiferromagnet in 82 of 96, made strong magnets' net moments 14% too large on average, and gave moments to 13 of 22 that have no magnetic order. Its competing phases and elements may have used any of our builds. Put on one zero, their energies agreed within 0.13 meV per atom in nine of ten, but about one magnetic run in fifty ended in another state."}, "notes": ["The moments are spins alone, and a site's is that within a sphere whose radius is about 0.4 of its atom's shortest bond.", "A label such as Ti1 counts that element's sites, in the structure's order.", "Moments that are too large can reverse the polarisation's sign, as they do in iron.", "In our tests r²SCAN made most magnetic metals' net moments too large, a few by over half. A weak moment can be several times too large, and even a large one may not be real."], "caution": "Some of these results are doubtful; see the notes after them.", "structure": {"cell": {"a": 3.001, "c": 9.859}, "sites": [["Ti", "1a", 0, 0, 0], ["Ti", "2g", 0, 0, 0.2981], ["Nb", "1d", 0.5, 0.5, 0.5], ["Mn", "2h", 0.5, 0.5, 0.1541]], "relaxed_in": "r²SCAN", "starting_structure": "a calculated one from the Alexandria database"}, "values": {"magnetic_order": "ferrimagnetic", "kind_of_order_is_decided_in_this_method": false, "net_moment_μB_per_formula_unit": 0.88, "magnetisation_T": 0.12, "site_moments_μB": {"Ti1": -0.58, "Ti2": -0.4, "Mn": 1.38}, "spin_polarisation_at_fermi_level_percent": -45, "list_of_orders": [{"order": "the ground state's order (spins opposed in all of the Mn–Ti1 pairs at 2.61 Å, none of the Mn–Mn pairs at 3.04 Å and none at 6.82 Å)", "energy_meV_per_magnetic_atom": 0}, {"order": "spins opposed in all of the Mn–Ti1 pairs at 2.61 Å, none of the Mn–Mn pairs at 3.04 Å and all at 6.82 Å", "energy_meV_per_magnetic_atom": 2.7}, {"order": "spins opposed in all of the Mn–Mn pairs at 3.04 Å and none at 6.82 Å (no moment on Ti and 1.0 μB on Mn)", "energy_meV_per_magnetic_atom": 34}]}, "ground_state": {"method": "r²SCAN", "program": "dft", "energy_above_hull_meV_per_atom": 36}, "notes_on_the_results": {"notes": ["By their coarse meshes of k-points, the list's energies can be several meV off.", "The polarisation is averaged over about 0.1 eV, and is negative since it favours the minority spin.", "The magnetic order is undecided, since the lowest states are too close to rank with confidence. One of them has opposed spins and no net moment, and the values are for another.", "This is the lowest state found from 21 collinear starts. The list's distances and energies, per Mn, are from rougher runs with fewer k-points, on the structure relaxed from parallel spins. Some spins of a parallel start turned over by themselves, so there is no relaxed parallel state to compare with. The list leaves out further states, from +37 up."]}}